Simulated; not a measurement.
{"formula": "BaPd3Ag2", "space_group": "P6/mmm", "property": "relaxed structure and formation energy", "method": {"name": "r²SCAN", "program": "dft", "known_error": "On alloys and other crystals with few anions or none in our tests, it missed measured formation enthalpies by 0.05 eV per atom and volumes by 1.5% on average. Its competing phases and elements may have used one too. Put on one zero, their energies agreed within 0.13 meV per atom in nine of ten, but about one magnetic run in fifty ended in another state."}, "notes": ["A learned potential took the relaxation's first steps, and DFT finished it. No distortion of lower symmetry was looked for, except any that an order of spins or orbitals brings, so the crystal may be unstable against one.", "The hull is built from a list of measured and predicted phases of these elements, in the same method. Most of those were relaxed by a learned potential and then loosely by DFT, which in a few left the potential's cell as it was.", "In our tests the cohesive energies of 22 transition metals missed by 0.4 eV per atom on average, and a compound carries its elements' errors in proportion.", "The states at the Fermi level are averaged over about 0.1 eV.", "The formation energy is relative to bcc Ba, fcc Pd (ferromagnetic in r²SCAN, unlike the real metal; the moments lower it by about 10 meV per atom) and fcc Ag.", "Our list of phases has no other structure of this formula, so none was compared."], "values": {"formation_energy_eV_per_atom": -0.372, "energy_above_hull_meV_per_atom": 4, "cohesive_energy_eV_per_atom": 3.72, "band_gap_eV": 0.0, "states_at_fermi_level_per_eV_per_atom": 0.33, "unenhanced_sommerfeld_coefficient_mJ_per_K2_per_mol_of_atoms": 0.79, "density_g_per_cm3": 9.1, "volume_Å3_per_atom": 20.45, "magnetic_order": "none", "dimensions_of_bonding": 3, "is_polar": false, "nearest_neighbours_Å": {"Pd–Ag": 2.75, "Ba–Ag": 3.27}, "neighbours": {"Ba": "6 Ag at 3.27 Å and 12 Pd at 3.59 Å", "Pd": "4 Ag at 2.75 Å, 4 Pd at 2.83 Å and 4 Ba at 3.59 Å [icosahedron]", "Ag": "6 Pd at 2.75 Å, 3 Ba at 3.27 Å and 3 Ag at 3.27 Å"}, "lowest_mixture_of_other_formulas": [{"formula": "Ba3Pd7Ag2", "space_group": "R-3m", "share_of_atoms": 0.667, "formation_energy_eV_per_atom": -0.526, "structure_is_from": "Alexandria"}, {"formula": "PdAg3", "space_group": "P4/mmm", "share_of_atoms": 0.191, "formation_energy_eV_per_atom": -0.075, "structure_is_by_analogy": true}, {"formula": "Pd4Ag5", "space_group": "C2/m", "share_of_atoms": 0.143, "formation_energy_eV_per_atom": -0.076, "structure_is_from": "Alexandria"}], "energy_above_that_mixture_meV_per_atom": 4}, "structure": {"cell": {"a": 5.662, "c": 4.419}, "sites": [["Ba", "1a", 0, 0, 0], ["Pd", "3g", 0.5, 0, 0.5], ["Ag", "2c", "1/3", "2/3", 0]], "relaxed_in": "r²SCAN", "before_relaxation": {"source": "a calculated one from the Alexandria database", "space_group": "P6/mmm", "cell": {"a": 5.718, "c": 4.486}, "sites": [["Ba", "1a", 0, 0, 0], ["Pd", "3g", 0.5, 0, 0.5], ["Ag", "2c", "1/3", "2/3", 0]]}}, "notes_on_the_results": {"notes": ["The relaxed crystal is itself among the listed phases, one from Alexandria.", "No lower state came from starting with parallel spins."]}, "run_times": {"relaxation_and_ground_state": ["The learned potential PET-MAD, first guess at the structure, which DFT may not use (6 atoms): 10 s on 4 vCPUs (AMD EPYC).", "r²SCAN single point, 5 runs (6 atoms): from 8 s (392 k-points, light settings) to 25 s (891 k-points) on 4 vCPUs (AMD EPYC), summing to 79 s.", "r²SCAN relaxation (6 atoms, 441 k-points, 5 steps): 17 s on 4 vCPUs (AMD EPYC).", "r²SCAN single point with band energies (6 atoms, 441 k-points, bands at 166 k-points): 18 s on 4 vCPUs (AMD EPYC).", "Together these used 8.3 vCPU-minutes."]}}